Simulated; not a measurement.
{"formula": "Ti3V3C", "space_group": "Fd-3m", "property": "relaxed structure and formation energy", "method": {"name": "r²SCAN", "program": "dft", "known_error": "On magnetic metals in our tests, it missed measured formation enthalpies by 0.08 eV per atom and volumes by 2% on average. Its competing phases and elements may have used any of our builds. Put on one zero, their energies agreed within 0.13 meV per atom in nine of ten, but about one magnetic run in fifty ended in another state."}, "notes": ["A learned potential took the relaxation's first steps, and DFT finished it. No distortion of lower symmetry was looked for, except any that an order of spins or orbitals brings, so the crystal may be unstable against one.", "The hull is built from a list of measured and predicted phases of these elements, in the same method. Most of those were relaxed by a learned potential and then loosely by DFT, which in a few left the potential's cell as it was.", "In our tests the cohesive energies of 22 transition metals missed by 0.4 eV per atom on average, and a compound carries its elements' errors in proportion.", "The states at the Fermi level are averaged over about 0.1 eV.", "A label such as V1 counts that element's sites, in the structure's order.", "The formation energy is relative to ω-Ti (lower in r²SCAN than its usual form), bcc V and graphite.", "Our list of phases has no other structure of this formula, so none was compared.", "r²SCAN can give a metal moments that are too large, or that the real one lacks, and can choose the wrong order."], "values": {"formation_energy_eV_per_atom": -0.218, "energy_above_hull_meV_per_atom": 115, "cohesive_energy_eV_per_atom": 5.32, "band_gap_eV": 0.0, "states_at_fermi_level_per_eV_per_atom": 0.98, "unenhanced_sommerfeld_coefficient_mJ_per_K2_per_mol_of_atoms": 2.31, "density_g_per_cm3": 5.33, "volume_Å3_per_atom": 13.74, "magnetic_order": "ferromagnetic", "kind_of_order_is_decided_in_this_method": true, "net_moment_μB_per_formula_unit": 0.67, "dimensions_of_bonding": 3, "is_polar": false, "nearest_neighbours_Å": {"Ti–C": 2.16, "V–V": 2.49}, "neighbours": {"Ti": "2 C at 2.16 Å (142° apart), 6 V (2 at 2.75, 2 at 2.99 and 2 at 3.00 Å) and 8 Ti (4 at 3.03 and 4 at 3.07 Å)", "V1": "6 V at 2.49 Å and 6 Ti at 2.99 Å [icosahedron]", "V2": "6 V (3 at 2.49 and 3 at 2.67 Å) and 6 Ti (3 at 2.75 and 3 at 3.00 Å) [icosahedron]", "C": "6 Ti at 2.16 Å [CTi₆ octahedron]"}, "lowest_mixture_of_other_formulas": [{"formula": "TiV2", "space_group": "I4/mmm", "share_of_atoms": 0.643, "formation_energy_eV_per_atom": -0.016, "structure_is_from": "Alexandria"}, {"formula": "Ti3C2", "space_group": "Fddd", "share_of_atoms": 0.357, "formation_energy_eV_per_atom": -0.903, "structure_is_from": "Alexandria"}], "energy_above_that_mixture_meV_per_atom": 115}, "structure": {"origin_choice": 2, "cell": {"a": 11.544}, "sites": [["Ti", "48f", 0.4395, 0.125, 0.125], ["V", "16c", 0, 0, 0], ["V", "32e", 0.2068, 0.2068, 0.2068], ["C", "16d", 0.5, 0.5, 0.5]], "relaxed_in": "r²SCAN", "before_relaxation": {"source": "a calculated one from the Alexandria database", "space_group": "Fd-3m", "origin_choice": 2, "cell": {"a": 11.564}, "sites": [["Ti", "48f", 0.4386, 0.125, 0.125], ["V", "16c", 0, 0, 0], ["V", "32e", 0.2075, 0.2075, 0.2075], ["C", "16d", 0.5, 0.5, 0.5]]}}, "run_times": {"relaxation_and_ground_state": ["The learned potential PET-OMat, first guess at the structure, which DFT may not use (28 atoms): 12 s on 4 vCPUs (AMD EPYC).", "r²SCAN single point, 5 runs (28 atoms): from 11 s (5×5×5 k-mesh, light settings) to 70 s (6×6×6 k-mesh, spin-polarised) on 4 vCPUs, summing to 2.7 min.", "r²SCAN relaxation (28 atoms, 5×5×5 k-mesh, spin-polarised, 6 steps): 62 s on 4 vCPUs (AMD EPYC 9R45).", "r²SCAN single point, 2 runs (spin-polarised, light settings): 21 min (28 atoms, 5×5×5 k-mesh) and 71 min (56 atoms, 54 k-points) on 4 vCPUs (Intel Xeon).", "r²SCAN single point, 3 runs (56 atoms, spin-polarised): from 21 s to 2.9 min (both of those: 54 k-points, light settings) on one H100 GPU, summing to 4.3 min.", "r²SCAN relaxation, 2 runs (56 atoms, 64 k-points, spin-polarised, 5 steps): 18 to 22 min each on 16 vCPUs (AMD EPYC).", "r²SCAN single point with band energies (28 atoms, 6×6×6 k-mesh, bands at 29 k-points, spin-polarised): 2.0 min on 4 vCPUs (Intel Xeon 6975P-C).", "Together these used 17 vCPU-hours and 4.3 min of an H100."]}}